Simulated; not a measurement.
{"formula": "Sr3GaSb3", "space_group": "Cmce", "property": "Bader charges", "method": {"name": "r²SCAN+rVV10, with Bader's analysis of the density", "program": "our DFT code", "known_error": "In our tests on over 100 crystals, our DFT code's and VASP's mean charges of an element differed by 0.01 e in the median, and by about 0.3 e at most, in perchlorates, where our DFT code's match a calculation with all the electrons."}, "notes": ["Sites are numbered by element in the order of the structure's list, and are given only where an element's atoms differ by 0.05 e or more.", "A Bader charge is not an oxidation state: in a salt it's usually smaller, and in an alloy it also counts how the atoms share the space.", "Our own script averages the atoms' charges, and gives any maximum of the density on a bond between two like atoms of a non-metal or metalloid to those atoms.", "The values leave out spin–orbit coupling.", "The remaining notes are on the crystal's structure and ground state.", "The ground state's band edges weren't searched for again with spin–orbit coupling, so its gap with that may be too wide. The ground state's two gaps alone don't show whether spin–orbit coupling has inverted the bands.", "With spin–orbit coupling a gap in r²SCAN+rVV10 is usually too narrow, unless the bands are inverted, so it needn't be nearer the real one than the gap without."], "caution": "The crystal's structure or ground state is in some doubt; see the notes after the results.", "values": {"mean_charges_e": {"Sr": 1.42, "Ga": 0.12, "Sb": -1.46}, "charges_of_unlike_sites_e": {"Sb1": -1.27, "Sb2": -1.56}, "mean_basin_volumes_Å3": {"Sr": 21.6, "Ga": 18.7, "Sb": 51.0}}, "structure": {"cell": {"a": 20.444, "b": 6.862, "c": 13.488}, "sites": [["Sr", "8f", 0, 0.1953, 0.1432], ["Sr", "16g", 0.175, 0.202, 0.872], ["Ga", "8d", 0.4122, 0, 0], ["Sb", "8f", 0, 0.2093, 0.3915], ["Sb", "16g", 0.1612, 0.2149, 0.6237]], "relaxed_in": "r²SCAN+rVV10", "starting_structure": "a calculated one from the Alexandria database"}, "ground_state": {"method": "r²SCAN+rVV10", "program": "our DFT code", "energy_above_hull_meV_per_atom": 5, "magnetic_order": "none"}, "notes_on_the_results": {"notes": ["The remaining notes are on the crystal's structure and ground state.", "The crystal lies 5 meV per atom above another structure of this formula, a measured one (COD 7222863) in space group P2_1/c.", "In r²SCAN+rVV10, a gap as narrow as this crystal's is often half the real one, or less."]}, "run_times": {"this_property": ["Our DFT code, r²SCAN+rVV10 single point with Bader charges (28 atoms, 48 k-points): 28 s on 16 vCPUs (AMD EPYC)."]}}